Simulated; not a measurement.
{"property": "cleavage", "host": "Ti2N", "host_structure": "anti-rutile-type", "plane": "(0 0 1)", "series": ["The cleavage of anti-rutile-type Ti2N", "The cleavage of anti-rutile-type crystals on (0 0 1)"], "definition": "The work of separation is the energy to part the crystal at a cut, per unit area, and so is the sum of the two new faces' energies. The rigid one moves the two sides apart with no atom relaxed, and the traction is its slope with the opening. The cut is the one with the lowest relaxed work that was found in the plane's own cell, and the lowest work also counts any wider cell that was searched. Griffith's toughness is the stress intensity at which a sharp mode-I crack on this plane releases the lowest work, by anisotropic elasticity in plane strain. It is given as a range over the directions of the crack's front. It leaves out lattice trapping and plastic flow, so a ductile metal's real toughness is far higher. The z axis is the plane's normal, so a slab's upper face is (0 0 1).", "method": "r²SCAN in VASP 6.6.1 (a patched build), on 36 atoms that are 18.1 Å thick, in a cell of 4.93 × 4.93 Å, with about 12.5 Å of vacuum once they're apart. The learned potential PET-MAD ranked 7 cuts of the plane's own cell, and searched the lowest for other forms, in 156 relaxations from shakes and bursts of heat. No wider cell was searched. r²SCAN then relaxed the starts that are listed, and every value and structure here is DFT's. No atom was added or removed, and a reconstruction of a longer period would be missed. Forms in which N or O pairs as in a molecule were left out, where there was any other. Proposed forms in which a layer peels off were left out, since in a metastable crystal they begin another phase. So were clean faces on which the search's heat or hard shakes had put an atom on another element's site, or sunk one metal below another, which takes diffusion. The slab's middle, with 12 of its atoms, was held as in the crystal. The rest was relaxed on 25 k-points, and the energy is on 64 k-points, with Methfessel–Paxton smearing of 0.2 eV and, where its faces differ, a dipole correction. A relaxation had that only if the slab has a gap and its two vacuum levels differ by over 1 eV. The closed cell has the same points in the plane, and its cut was opened by lengthening its third vector, with fewer points along that as it opens, which can move the curve's tail by up to 3% of the work. All values are from plane waves to 600 eV and the PAW datasets Ti_sv_GW and N_GW_new. Stresses were corrected for the basis's Pulay stress. Moments, parallel on each face, were tried on any d elements among the atoms that lose bonds, and then also on any C or N that loses about three or more. A magnetic state is given if it's over 4 meV lower, so where moments are just setting in, a traction can be too high by a few per cent of the peak. PBEsol, RPBE and r²SCAN+rVV10 repeated the key energies, and the traction at r²SCAN's peak, as single points on its structures, strained to their own lattices, but for r²SCAN+rVV10, which is on r²SCAN's. The other functionals had the starting moments of r²SCAN's magnetic states, and tried no others. Bader's charges are from critic2. Neighbours are listed out to 2.53 Å, or to 1.22 times the nearest one's distance if that is more, and gaps are those on the k-mesh. There is no spin–orbit coupling, zero-point motion or temperature.", "known_errors": "The main method missed its check against published measurements, most of them taken from abstracts or at second hand: Griffith's toughness was off by 64% (1.3 MPa√m) at the median of 12 measured planes of metallic crystals, and too low in 9, as plastic flow adds to the real one, and the order was right in 60% of the pairs whose measurements differ by over 30%. The plane of lowest toughness was one that is seen to cleave most readily in 36 of 47 crystals. In a sample of planes, a finer k-mesh or a thicker slab moved the work by under 1%, but by 3% where a face reconstructs deeply. Single points in a second code, our DFT code, on the same structures gave most works within 2%, and all within about 4%. With dispersion a slab still attracts its images: twice the vacuum raised such functionals' works by up to 0.013 J/m², which is 3% of a layered crystal's. A harder search of the wider cells was then added wherever a wider form competes, except in metallic elements, but such a plane may have a still lower one. The traction is that of the cut of the lowest rigid work, and on the learned potential another cut's peak is over 10% lower in 4% of planes.", "doubts": ["Some of these results are doubtful; see the notes after them."], "rigid_work_of_separation_J_per_m2": {"r2SCAN": 6.28, "PBEsol": 6.65, "RPBE": 5.43, "r2SCAN+rVV10": 6.79}, "relaxed_work_of_separation_J_per_m2": {"r2SCAN": 5.76, "PBEsol": 6.07, "RPBE": 4.9, "r2SCAN+rVV10": 6.27}, "agreement_on_the_lowest_work": "The methods span 1.37 J/m², or 24% of their mean size.", "peak_traction_GPa": {"r2SCAN": 46.7, "PBEsol": 47.4, "RPBE": 40.6, "r2SCAN+rVV10": 48.0}, "agreement_on_the_traction": "The methods span 7.4 GPa, or 16% of their mean size.", "opening_at_the_peak_r2SCAN_ang": 0.6, "Griffith_toughness_r2SCAN_MPa_sqrt_m": [1.52, 1.54], "stiffness_along_the_normal_r2SCAN_GPa": 464, "cut": {"bonds_broken_in_the_cell": "4 Ti–N of 2.07 Å", "outermost_atoms": "2 Ti + 1 N on both faces", "gap_between_its_atomic_planes_ang": 1.51, "bonds_broken_per_nm2": 16.4, "rigid_work_per_broken_bond_r2SCAN_eV": 2.39}, "perfect_crystal_r2SCAN": {"space_group": "P4_2/mnm (136)", "conventional_cell_to_which_the_indices_refer": {"a_ang": 4.935, "c_ang": 3.022}, "atoms": [{"element": "Ti", "neighbours_ang": "3 N at 2.072", "bader_charge_e": 1.01}, {"element": "N", "neighbours_ang": "6 Ti at 2.072", "bader_charge_e": -2.02}]}, "rigid_opening_r2SCAN": {"columns": ["opening_ang", "energy_J_per_m2", "traction_GPa", "largest_moment_muB"], "rows": ["0 | 0.0 | 0.0 | –", "0.15 | 0.196 | 24.1 | –", "0.3 | 0.675 | 38.2 | –", "0.45 | 1.306 | 44.9 | –", "0.6 | 1.998 | 46.7 | –", "0.8 | 2.914 | 44.0 | –", "1.05 | 3.92 | 35.5 | 0.13", "1.4 | 4.942 | 22.9 | 0.24", "1.9 | 5.649 | 8.39 | 0.38", "2.6 | 6.002 | 3.1 | 0.55", "3.6 | 6.193 | 0.96 | 0.58", "apart | 6.277 | – | 0.58"]}, "starts_on_the_coarser_mesh_r2SCAN": [{"start": "the rigid cut", "work_J_per_m2": 5.86}, {"start": "the rigid cut", "cut": {"bonds_broken_in_the_cell": "6 Ti–N of 2.07 Å", "outermost_atoms": "1 N on the upper face and 2 Ti on the lower", "shape": "it shares one atomic plane's atoms between the sides"}, "work_J_per_m2": 6.53}, {"start": "the rigid cut", "cut": {"bonds_broken_in_the_cell": "5 Ti–N of 2.07 Å", "outermost_atoms": "1 Ti on the upper face and 1 Ti + 1 N on the lower", "shape": "it shares one atomic plane's atoms between the sides"}, "work_J_per_m2": 6.95}, {"start": "the potential's lowest", "cut": {"bonds_broken_in_the_cell": "6 Ti–N of 2.07 Å", "outermost_atoms": "1 N on the upper face and 2 Ti on the lower", "shape": "it shares one atomic plane's atoms between the sides"}, "work_J_per_m2": 6.21}, {"start": "a trial of moments", "work_J_per_m2": 5.76, "ended": "as the one given"}, {"start": "a shake of the best", "work_J_per_m2": 5.76}], "relaxed_slab_r2SCAN": {"work_function_eV": 3.62, "moment_muB_per_cell": 3.3, "outermost_atoms_of_either_face": [{"element": "N", "depth_ang": 0.0, "moved_outwards_ang": -0.04, "moved_sideways_ang": 0.0, "neighbours_ang": "2 Ti at 1.926, 2 Ti at 2.067", "bader_charge_e": -1.7, "moment_muB": 0.0}, {"element": "Ti", "depth_ang": 0.04, "moved_outwards_ang": -0.08, "moved_sideways_ang": 0.15, "neighbours_ang": "1 N at 1.926, 1 N at 2.060", "bader_charge_e": 0.73, "moment_muB": 0.43}, {"element": "N", "depth_ang": 1.38, "moved_outwards_ang": 0.09, "moved_sideways_ang": 0.0, "neighbours_ang": "4 Ti at 2.063, 2 Ti at 2.124", "bader_charge_e": -2.08, "moment_muB": -0.02}, {"element": "Ti", "depth_ang": 1.5, "moved_outwards_ang": -0.03, "moved_sideways_ang": 0.01, "neighbours_ang": "3 N at 2.069", "bader_charge_e": 1.12, "moment_muB": 0.03}], "structure": {"cell_ang": [[4.935, 0.0, 0.0], [0.0, 4.935, 0.0], [0.0, 0.0, 29.1]], "atoms_ang": ["Ti -1.106 -3.829 6.334", "Ti -3.829 -1.106 6.334", "N -2.467 -2.467 6.295", "Ti -1.458 -1.458 7.790", "Ti -3.476 -3.476 7.790", "N 0.000 0.000 7.675", "Ti -1.001 -3.934 9.259", "Ti -3.934 -1.001 9.259", "N -2.467 -2.467 9.294", "Ti -1.461 -1.461 10.785", "Ti -3.473 -3.473 10.785", "N 0.000 0.000 10.788", "Ti -1.002 -3.933 12.295", "Ti -3.933 -1.002 12.295", "N -2.467 -2.467 12.295", "Ti -1.465 -1.465 13.806", "Ti -3.469 -3.469 13.806", "N 0.000 0.000 13.806", "Ti -1.002 -3.933 15.317", "Ti -3.933 -1.002 15.317", "N -2.467 -2.467 15.317", "Ti -1.465 -1.465 16.828", "Ti -3.469 -3.469 16.828", "N 0.000 0.000 16.828", "Ti -1.006 -3.928 18.338", "Ti -3.928 -1.006 18.338", "N -2.467 -2.467 18.335", "Ti -1.466 -1.466 19.864", "Ti -3.468 -3.468 19.864", "N 0.000 0.000 19.829", "Ti -1.009 -3.926 21.333", "Ti -3.926 -1.009 21.333", "N -2.467 -2.467 21.448", "Ti -1.362 -1.362 22.789", "Ti -3.573 -3.573 22.789", "N 0.000 0.000 22.828"]}}, "notes_on_the_results": {"doubts": ["From either of two starts, a single point for PBEsol's value kept under half the moments of the state that it repeats, so it may be another magnetic state's.", "r²SCAN gave the host's atoms at the faces moments of up to 0.58 μB, though the crystal isn't a magnet. It tends to overstate metals' magnetism."]}, "run_times": ["r²SCAN relaxation of the crystal, in VASP (6 atoms): 435 s on 32 vCPUs (AMD EPYC).", "a search of cuts and their faces on the learned potential PET-MAD (36 atoms): 582 s on 16 vCPUs (AMD EPYC).", "r²SCAN relaxation of a slab, in VASP, 5 runs (36 atoms): 1,788 to 4,145 s each on 32 vCPUs (AMD EPYC).", "r²SCAN relaxation of a slab, from a shake, in VASP (36 atoms): 6,501 s on 32 vCPUs (AMD EPYC).", "r²SCAN single point of a slab, in VASP, 5 runs (36 atoms): 1,242 to 2,344 s each on 32 vCPUs (AMD EPYC, Intel Xeon).", "r²SCAN single point of the closed cell, in VASP (36 atoms): 760 s on 32 vCPUs (Intel Xeon).", "r²SCAN single point of a partly opened cut, in VASP, 10 runs (36 atoms): 800 to 4,975 s each on 32 vCPUs (AMD EPYC, Intel Xeon).", "PBEsol relaxation of the crystal, in VASP (6 atoms): 79 s on 32 vCPUs (Intel Xeon).", "PBEsol single point of the closed cell, in VASP (36 atoms): 688 s on 32 vCPUs (Intel Xeon).", "PBEsol single point of a slab, in VASP, 4 runs (36 atoms): 1,327 to 2,747 s each on 32 vCPUs (AMD EPYC, Intel Xeon).", "PBEsol single point of a partly opened cut, in VASP (36 atoms): 476 s on 32 vCPUs (Intel Xeon).", "RPBE relaxation of the crystal, in VASP (6 atoms): 100 s on 32 vCPUs (AMD EPYC).", "RPBE single point of the closed cell, in VASP (36 atoms): 483 s on 32 vCPUs (AMD EPYC).", "RPBE single point of a slab, in VASP, 4 runs (36 atoms): 1,239 to 2,285 s each on 32 vCPUs (AMD EPYC, Intel Xeon).", "RPBE single point of a partly opened cut, in VASP (36 atoms): 608 s on 32 vCPUs (AMD EPYC).", "r²SCAN+rVV10 single point of the closed cell, in VASP (36 atoms): 603 s on 32 vCPUs (AMD EPYC).", "r²SCAN+rVV10 single point of a slab, in VASP, 2 runs (36 atoms): 2,058 to 2,636 s each on 32 vCPUs (AMD EPYC).", "r²SCAN+rVV10 single point of a partly opened cut, in VASP (36 atoms): 1,222 s on 32 vCPUs (AMD EPYC).", "r²SCAN phonons and stiffness of the unstrained crystal, in VASP (24 atoms): 3,327 s on 32 vCPUs (AMD EPYC)."]}